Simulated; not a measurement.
{"formula": "MoPd9Ag2", "space_group": "P4/mmm", "property": "relaxed structure and formation energy", "method": {"name": "r²SCAN", "program": "dft", "known_error": "On alloys and other crystals with few anions or none in our tests, it missed measured formation enthalpies by 0.05 eV per atom and volumes by 1.5% on average. Its competing phases and elements may have used any of our builds. Put on one zero, their energies agreed within 0.13 meV per atom in nine of ten, but about one magnetic run in fifty ended in another state."}, "notes": ["A learned potential took the relaxation's first steps, and DFT finished it. No distortion of lower symmetry was looked for, except any that an order of spins or orbitals brings, so the crystal may be unstable against one.", "The hull is built from a list of measured and predicted phases of these elements, in the same method. Most of those were relaxed by a learned potential and then loosely by DFT, which in a few left the potential's cell as it was.", "In our tests the cohesive energies of 22 transition metals missed by 0.4 eV per atom on average, and a compound carries its elements' errors in proportion.", "The states at the Fermi level are averaged over about 0.1 eV.", "A label such as Pd1 counts that element's sites, in the structure's order.", "The formation energy is relative to bcc Mo, fcc Pd (ferromagnetic in r²SCAN, unlike the real metal; the moments lower that metal by about 10 meV per Pd atom) and fcc Ag.", "Our list of phases has no other structure of this formula, so none was compared."], "structure": {"cell": {"a": 3.934, "c": 11.832}, "sites": [["Mo", "1a", 0, 0, 0], ["Pd", "1c", 0.5, 0.5, 0], ["Pd", "2e", 0, 0.5, 0.5], ["Pd", "2h", 0.5, 0.5, 0.3282], ["Pd", "4i", 0, 0.5, 0.1575], ["Ag", "2g", 0, 0, 0.3327]], "relaxed_in": "r²SCAN", "before_relaxation": {"source": "a calculated one from the Alexandria database", "space_group": "P4/mmm", "cell": {"a": 3.97, "c": 11.975}, "sites": [["Mo", "1a", 0, 0, 0], ["Pd", "1c", 0.5, 0.5, 0], ["Pd", "2e", 0, 0.5, 0.5], ["Pd", "2h", 0.5, 0.5, 0.3282], ["Pd", "4i", 0, 0.5, 0.1573], ["Ag", "2g", 0, 0, 0.3321]]}}, "values": {"formation_energy_eV_per_atom": -0.046, "energy_above_hull_meV_per_atom": 42, "cohesive_energy_eV_per_atom": 4.07, "band_gap_eV": 0.0, "states_at_fermi_level_per_eV_per_atom": 0.87, "unenhanced_sommerfeld_coefficient_mJ_per_K2_per_mol_of_atoms": 2.05, "density_g_per_cm3": 11.51, "volume_Å3_per_atom": 15.26, "magnetic_order": "none", "dimensions_of_bonding": 3, "is_polar": false, "nearest_neighbours_Å": {"Mo–Pd": 2.71, "Pd–Pd": 2.71, "Pd–Ag": 2.78}, "neighbours": {"Mo": "12 Pd (8 at 2.71 and 4 at 2.78 Å) [cuboctahedron]", "Pd1": "8 Pd at 2.71 Å and 4 Mo at 2.78 Å [cuboctahedron]", "Pd2": "8 Pd (4 at 2.78 and 4 at 2.83 Å) and 4 Ag at 2.79 Å [cuboctahedron]", "Pd3": "4 Ag at 2.78 Å and 8 Pd (4 at 2.82 and 4 at 2.83 Å) [cuboctahedron]", "Pd4": "2 Mo at 2.71 Å, 8 Pd (2 at 2.71, 4 at 2.78 and 2 at 2.82 Å) and 2 Ag at 2.86 Å [cuboctahedron]", "Ag": "12 Pd (4 at 2.78, 4 at 2.79 and 4 at 2.86 Å) [cuboctahedron]"}, "shortest_distances_of_other_pairs_Å": {"Mo–Mo": 3.93, "Ag–Ag": 3.93, "Mo–Ag": 3.94}, "lowest_mixture_of_other_formulas": [{"formula": "MoPd8", "space_group": "I4/mmm", "share_of_atoms": 0.75, "formation_energy_eV_per_atom": -0.092, "structure_is_from": "Alexandria"}, {"formula": "PdAg3", "space_group": "P4/mmm", "share_of_atoms": 0.143, "formation_energy_eV_per_atom": -0.075, "structure_is_by_analogy": true}, {"formula": "Pd4Ag5", "space_group": "C2/m", "share_of_atoms": 0.107, "formation_energy_eV_per_atom": -0.076, "structure_is_from": "Alexandria"}], "energy_above_that_mixture_meV_per_atom": 42}, "notes_on_the_results": {"notes": ["No lower state came from starting with parallel or opposed spins. The first, coarse run had moments, which died in the relaxation."]}, "run_times": {"relaxation_and_ground_state": ["The learned potential PET-MAD, first guess at the structure, which DFT may not use (12 atoms): 13 s on 4 vCPUs (AMD EPYC).", "r²SCAN single point, 17 runs (12 atoms): from 14 s (196 k-points, light settings) to 91 s (243 k-points, spin-polarised, light settings) on 4 vCPUs (Intel Xeon), summing to 11 min.", "r²SCAN single point, 9 runs (spin-polarised): from 15 s (12 atoms, 243 k-points, light settings) to 51 s (24 atoms, 128 k-points, light settings) on 16 vCPUs, summing to 5.1 min.", "r²SCAN relaxation, 2 runs (12 atoms, 196 k-points, spin-polarised, 4 steps): 23 to 39 s each on 16 vCPUs (Intel Xeon).", "r²SCAN single point with band energies (12 atoms, 256 k-points, bands at 126 k-points): 30 s on 16 vCPUs (Intel Xeon).", "Together these used 2.5 vCPU-hours."]}}